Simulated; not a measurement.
{"formula": "C6H8Br2HgN2", "space_group": "P-1", "property": "relaxed structure and formation energy", "method": {"name": "r²SCAN+rVV10", "program": "dft", "known_error": "On molecular and organic crystals with hydrogen in our tests, none with a Hubbard U, it put 14 formation energies 0.1 eV per atom below their measured enthalpies, and made volumes 5% too small, on average. Its competing phases and elements may have used any of our builds. Put on one zero, their energies agreed within 0.13 meV per atom in nine of ten, but about one magnetic run in fifty ended in another state."}, "notes": ["The values with spin–orbit coupling rest on a further run, with no atom moved. All the others leave it out.", "The hull is built from a list of measured and predicted phases of these elements, in the same method. Most of those were relaxed by a learned potential and then loosely by DFT, which in a few left the potential's cell as it was.", "The formation energy leaves out zero-point energy, which matters with so much hydrogen.", "An organic compound can lie far above the hull and still keep, since its bonds change only over high barriers.", "The groups are judged by their atoms' distances, and leave out bonds to metals.", "A label such as N1 counts that element's sites, in the structure's order.", "Our list of phases has no other structure of this formula, so none was compared.", "The gap in r²SCAN+rVV10 is typically 20 to 30% too narrow, by our tests."], "structure": {"cell": {"a": 3.972, "b": 10.283, "c": 12.102, "alpha": 105.68, "beta": 94.95, "gamma": 98.64}, "sites": [["N", "2i", 0.1575, 0.3613, 0.0723], ["N", "2i", 0.2257, 0.2475, 0.2533], ["H", "2i", 0.0879, 0.8428, 0.1211], ["H", "2i", 0.1217, 0.9212, 0.8483], ["H", "2i", 0.2632, 0.3889, 0.7432], ["H", "2i", 0.3394, 0.9449, 0.0507], ["H", "2i", 0.3304, 0.4291, 0.8978], ["H", "2i", 0.4462, 0.7868, 0.0617], ["H", "2i", 0.3613, 0.6405, 0.1856], ["H", "2i", 0.4329, 0.5749, 0.6584], ["Hg", "2i", 0.2606, 0.1517, 0.423], ["C", "2i", 0.0135, 0.7642, 0.9365], ["C", "2i", 0.0189, 0.1793, 0.1556], ["C", "2i", 0.2345, 0.8398, 0.0483], ["C", "2i", 0.3623, 0.4306, 0.1706], ["C", "2i", 0.3982, 0.3717, 0.2616], ["C", "2i", 0.4535, 0.429, 0.8203], ["Br", "2i", 0.2342, 0.0486, 0.6632], ["Br", "2i", 0.2232, 0.6702, 0.4666]], "relaxed_in": "r²SCAN+rVV10", "before_relaxation": {"source": "a measured one from the Crystallography Open Database", "space_group": "P-1", "cell": {"a": 4.029, "b": 10.454, "c": 12.306, "alpha": 105.74, "beta": 94.85, "gamma": 100.31}, "sites": [["N", "2i", 0.182, 0.3652, 0.076], ["N", "2i", 0.223, 0.2514, 0.2553], ["H", "2i", 0.0849, 0.838, 0.1061], ["H", "2i", 0.1167, 0.9035, 0.8496], ["H", "2i", 0.2275, 0.4027, 0.7515], ["H", "2i", 0.3174, 0.9271, 0.0426], ["H", "2i", 0.3206, 0.4267, 0.8856], ["H", "2i", 0.4048, 0.7873, 0.0536], ["H", "2i", 0.4373, 0.6382, 0.2008], ["H", "2i", 0.4404, 0.5766, 0.6688], ["Hg", "2i", 0.2557, 0.1537, 0.4199], ["C", "2i", 0.001, 0.7605, 0.9342], ["C", "2i", 0.018, 0.1836, 0.1578], ["C", "2i", 0.22, 0.8344, 0.0433], ["C", "2i", 0.381, 0.4313, 0.1731], ["C", "2i", 0.408, 0.3742, 0.2633], ["C", "2i", 0.414, 0.4275, 0.8147], ["Br", "2i", 0.2237, 0.0441, 0.6643], ["Br", "2i", 0.2372, 0.6744, 0.4697]]}}, "values": {"formation_energy_eV_per_atom": -0.144, "energy_above_hull_meV_per_atom": 235, "cohesive_energy_eV_per_atom": 4.26, "band_gap_eV": 3.02, "gap_is_direct": false, "least_direct_gap_eV": 3.07, "density_g_per_cm3": 3.34, "volume_Å3_per_atom": 12.27, "magnetic_order": "none", "formation_energy_with_spin_orbit_eV_per_atom": -0.143, "band_gap_with_spin_orbit_eV": 2.98, "least_direct_gap_with_spin_orbit_eV": 3.05, "covalent_groups_of_non_metals_per_formula_unit": {"C6H8N2": 1}, "dimensions_of_bonding": 1, "is_polar": false, "nearest_neighbours_Å": {"H–C": 1.09, "N–C": 1.33, "N–Hg": 2.51, "Hg–Br": 2.53}, "neighbours": {"N1": "2 C at 1.34 Å (119° apart)", "N2": "2 C at 1.33 Å (118° apart) and 1 Hg at 2.51 Å", "H1, H2, H3, H4, H5, H6, H7 and H8": "1 C at 1.09 Å", "Hg": "1 N at 2.51 Å and 5 Br (2 at 2.53 to 2.54 and 3 at 3.00 to 3.36 Å)", "C1 and C4": "1 N at 1.34 Å and 2 C at 1.39 to 1.49 Å", "C2 and C5": "1 H at 1.09 Å, 1 N at 1.33 Å and 1 C at 1.39 to 1.40 Å (N–C–C 121°)", "C3 and C6": "3 H at 1.09 Å and 1 C at 1.49 Å", "Br1": "3 Hg (1 at 2.54, 1 at 3.13 and 1 at 3.36 Å)", "Br2": "2 Hg at 2.53 and 3.00 Å (91° apart)"}, "shortest_distances_of_other_pairs_Å": {"Hg–C": 3.38, "Hg–Hg": 3.97}, "lowest_mixture_of_other_formulas": [{"formula": "NH4Br", "space_group": "P-43m", "share_of_atoms": 0.632, "formation_energy_eV_per_atom": -0.6, "structure_is_from": "the Materials Project"}, {"formula": "C", "share_of_atoms": 0.316}, {"formula": "Hg", "share_of_atoms": 0.053}], "energy_above_that_mixture_meV_per_atom": 235}, "measured": ["Measured at 100 K: a = 4.029 Å, b = 10.454 Å, c = 12.306 Å, α = 105.74°, β = 94.85° and γ = 100.31° (Mahmoudi and Morsali, CrystEngComm, 2009; COD 7201029). The relaxed volume is 4.0% smaller. In the measured cell, the relaxed fractional coordinates put every atom but H within 0.17 Å of its measured place, and every H within 0.36 Å. A measured place of H is often rough, above all where it was found with X-rays, which hardly see H and put it too near the atom that it is bonded to.", "Measured: volume 12.79 Å³/atom (100 K, diffraction)."], "notes_on_the_results": {"notes": ["DFT reaches this structure both by itself and after a learned potential has taken the relaxation's first steps. No distortion of lower symmetry was looked for, except any that an order of spins or orbitals brings, so the crystal may be unstable against one.", "Through its 1 N and 5 Br, Hg shares edges with 4 Hg. That count leaves out C.", "The strongest bonds, judged by their lengths, form chains, and the shortest contact between those is H–H at 2.24 Å. Between atoms other than H it is Hg–Br at 3.36 Å.", "The formation energy is relative to N₂ molecules, H₂ molecules, solid Hg, graphite and solid Br₂.", "No moments survive from a start with parallel spins.", "The band gap is indirect, from the zone-boundary point k = (0, 0.5, 0) to the zone-boundary point k = (0, 0, 0.5). The least direct gap lies at the zone-boundary point k = (0, 0, 0.5). Here k is in the reciprocal axes of the conventional cell."]}, "run_times": {"relaxation_and_ground_state": ["The learned potential PET-MAD, first guess at the structure, which DFT may not use (38 atoms): 33 s on 4 vCPUs (AMD EPYC).", "r²SCAN+rVV10 single point, 3 runs (38 atoms): from 6 s (16 k-points) to 15 s (24 k-points, spin-polarised) on 16 vCPUs (AMD EPYC), summing to 32 s.", "r²SCAN+rVV10 relaxation, 3 runs (38 atoms): from 19 s (16 k-points, 10 steps) to 28 s (24 k-points, 13 steps) on 16 vCPUs (AMD EPYC), summing to 67 s.", "r²SCAN+rVV10 single point with band energies, 2 runs (38 atoms, 24 k-points): 13 s (bands at 68 k-points) and 24 s (bands at 114 k-points) on 16 vCPUs (AMD EPYC).", "r²SCAN+rVV10+SOC single point with band energies (38 atoms, 16 k-points, bands at 11 k-points): 16 s on 16 vCPUs (AMD EPYC).", "Together these used 43 vCPU-minutes."]}}